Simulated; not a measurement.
{"film": "amorphous In–Zn oxide (In:Zn = 5:1)", "defect": "one added H", "method": "Plane-wave PAW DFT in VASP 6.6.1, with the potentials In_d, Ga_d_GW, Zn, O and H, at 450 eV, in a periodic amorphous cell of about 72 metal atoms, made self-consistent at the one k-point (¼, ¼, ¼). Each run begins with a rough one in PBEsol, which in a charged cell gives a BRMIX warning, as it starts from neutral atoms. Every run is a single point at a structure that r²SCAN relaxed in our DFT code, in a cell that a learned potential had quenched. A defect's structure is a minimum from a search about one site. It needn't be the lowest there, nor its charge the stable one. The cell has one defect for about 100 O, and a uniform background cancels any charge. Its O are matched to the perfect film's by the least movement, which also names any vacant site, and a distance from the defect is from the nearest of that site and its H. r²SCAN and LAK are meta-GGAs, and HSE06 is a screened hybrid. A shift is a core electron's binding energy, as XPS sees it, less its element's mean in the perfect cell. An initial-state shift has no hole, and is that of the depth of r²SCAN's 1s level, for the metals too. A shift with the hole comes from the cost in total energy of taking an electron from one atom's O 1s, In 3d, Ga 2p or Zn 2p shell and out of the cell, while the valence electrons relax, without spin, and the atoms and the other core electrons are held. That cost less the 1s level's depth is set against its mean over eight O, or two atoms of that metal, drawn at random from the perfect cell, and the difference is added to the initial-state shift. A defect's cell is aligned with the perfect one on the levels of the half of the atoms that lie furthest from the defect. The atoms described are any hydroxyl's O, the nearest metal to any H on metal and, where electrons are trapped, the nearby metal or pair of metals whose spheres gain most s electrons in r²SCAN. Beside an H, those must also match the metals that hold the electrons in our DFT code. If that leaves no O or no metal, the most changed one is added, which is that within 4 Å whose 1s level the defect moves most, up or down. In, Ga and Zn count as bonded to O within 2.65, 2.35 and 2.5 Å, and to H within 2.45, 2.2 and 2.25, and H to O within 1.3.", "film's_making": "The film is modelled by 7 cubic, periodic and stoichiometric cells of 174 atoms, with no surface and no hydrogen of their own. A learned potential cooled each from a melt, at 30 K/ps from 1,900 to 700 K, at no pressure. Most compositions were cooled more slowly, but those like this one then tend to crystallise. 1 more of this film's cells was dropped for beginning to crystallise. r²SCAN relaxed the cells to zero pressure, though a cube keeps a shear stress of about 1 GPa, and aged them: it put a vacancy (neutral, and +2) or a proton at each O, or a hydride beside each metal atom, relaxed, undid that and relaxed again, and kept any form that was over 0.04 eV lower with no O–O or metal–metal bond. A wider search can still find lower ones. A sputtered or ALD film isn't made so, and its structure may differ.", "known_errors": "An initial-state shift can have the wrong sign beside a defect: in our first 450 or so defects, r²SCAN's hole added 0.4 to 1.0 eV at a hydroxyl, and took 0.3 to 1.0 eV from a metal with trapped electrons, 0.2 ± 0.1 from a hydride's metal and 0.1 ± 0.2 from an O beside a vacancy. Beside a charged defect that was alone, with no free carriers, the shifts would be roughly 0.2 eV higher for each positive charge and lower for each negative one, which can be 100% of them, and that isn't added. The few drawn atoms leave the zero of the shifts with a hole unsure by about 0.04 eV, or 8% of a shift of 0.5 eV. In five defects' cells, a cutoff of 600 eV or four k-points moved r²SCAN's shifts by at most 0.01 eV, or 2% of their mean size. Between gases, such shifts were within about 5% of those of PySCF with all electrons, though each metal had only two or three gases. No larger cell was tried, and no second code has repeated a film.", "lab_check": "Against hydroxyls' measured O 1s shifts in eight crystalline hydroxides and oxyhydroxides, r²SCAN's were 14% (0.16 eV) off on average, mostly too small, which passes our bar of 25%. LAK's and HSE06's were 12% off. In amorphous InGaZnO₄, ZnGa₂O₄ and ZnAl₂O₄, seven separations of O 1s from a metal's line, less the same in that metal's own oxide, were 92% (0.23 eV) off in r²SCAN, which misses that bar, though the sources themselves scatter by 0.1 to 0.3 eV. The shifts of metal–metal bonds in GaSe and InSe had the right sign and were 33% too small, but are too few for a test. No shift at a vacancy or a hydride was checked.", "series": "XPS shifts: added H atoms in amorphous In–Zn oxide (In:Zn = 5:1)", "cell": {"name": "cell 2, site 136", "atoms_with_no_defect": "In60 Zn12 O102", "side_Å": 13.31, "film's_density_g/cm³": 6.63}, "charge": "−1", "hydrogen_is": "H on metal", "atoms_within_4_Å_of_the_defect_or_described_below,_by_their_numbers_in_this_cell,_xyz_in_Å": "H 174: 0.00 0.00 0.00; In 49: -0.40 -1.75 -0.53; In 29: -0.79 1.85 -0.15; In 52: 1.67 -0.06 1.38; O 173: -0.59 0.80 -2.05; O 166: 0.17 -1.65 1.58; O 164: 2.59 0.46 -0.44; O 150: 1.08 2.19 1.15; O 94: -1.36 1.44 1.97; O 136: 0.88 -1.96 -2.18; O 106: -2.84 1.12 -0.50; In 3: -1.37 -0.42 2.90; Zn 69: -3.21 -0.61 0.24; O 72: -2.45 -1.82 -1.18; O 156: 0.80 0.37 3.38; In 59: 2.82 -1.12 -1.73; O 134: 0.54 3.20 -1.50; In 18: 0.89 1.71 -3.13; O 139: -0.73 -3.77 -0.09; In 32: -2.58 0.99 -2.72; In 14: 0.36 2.39 3.07; O 145: -2.96 -1.65 1.94", "about_this_form": ["A wider search in r²SCAN has since found a lower form at this site and charge.", "This form came from a search for H on metal, which usually isn't the lowest at this charge: in r²SCAN a hydroxyl beside a metal–metal bond is often lower."], "atoms": [{"line": "O 1s of atom 173", "is": "the most changed O within 4 Å", "neighbours_(and_how_many_O_each_metal_has)": "In at 2.05 Å (5 O), In at 2.10 Å (6 O), In at 2.19 Å (6 O); H at 2.28 Å", "from_the_defect_Å": 2.28, "in_the_perfect_film": "In at 2.17 Å (6 O), In at 2.20 Å (5 O), In at 2.27 Å (5 O), In at 2.31 Å (6 O)", "moved_from_there_Å": 0.52, "initial-state_shift_in_r²SCAN_eV": -0.53, "of_which_the_change_from_the_perfect_film_eV": -0.93, "shift_with_the_hole_eV": {"r²SCAN": -0.63, "LAK": -0.66, "HSE06": -0.65}}, {"line": "In 3d of atom 49", "is": "the nearest metal to an H on metal", "neighbours": "O at 2.10, 2.10, 2.15 and 2.19 Å; H at 1.87 Å; nearest metal Zn at 2.92 Å", "from_the_defect_Å": 1.87, "in_the_perfect_film": "O at 2.07, 2.10, 2.12, 2.19 and 2.27 Å; nearest metal Zn at 2.94 Å", "moved_from_there_Å": 0.31, "initial-state_shift_in_r²SCAN_eV": 0.42, "of_which_the_change_from_the_perfect_film_eV": 0.07, "shift_with_the_hole_eV": {"r²SCAN": 0.2, "LAK": 0.19, "HSE06": 0.21}}], "other_atoms_within_4_Å": {"columns": "the atom (and its neighbours), its distance from the defect in Å, its initial-state shift in r²SCAN, and the change in that from the perfect film, in eV", "rows": ["In 29 (6 O and 1 H, was 6 O) 2.02 0.13 -0.15", "In 52 (5 O and 1 H, was 5 O) 2.16 0.28 0.12", "O 166 (In3Zn) 2.29 0.06 -0.49", "O 164 (In3) 2.67 -0.15 -0.19", "O 150 (In4) 2.69 0.22 -0.22", "O 94 (In4) 2.79 0.02 -0.21", "O 136 (In4) 3.07 0.53 0.11", "O 106 (In3Zn) 3.10 -0.16 -0.19", "In 3 (6 O) 3.23 0.03 -0.04", "Zn 69 (4 O) 3.27 -0.03 -0.05", "O 72 (In2Zn2) 3.27 0.28 -0.11", "O 156 (In4) 3.50 0.14 -0.11", "In 59 (5 O) 3.50 0.19 0.10", "O 134 (In4) 3.57 0.11 -0.26", "In 18 (5 O) 3.67 -0.04 -0.41", "O 139 (In2Zn2) 3.85 -0.17 -0.24", "In 32 (6 O) 3.88 -0.29 -0.49", "In 14 (5 O) 3.91 0.29 -0.12", "O 145 (In3Zn) 3.91 -0.11 -0.09"]}, "initial-state_shifts_in_r²SCAN_of_the_cell's_102_O": {"mean_change_from_the_perfect_film_of_the_12_within_4_Å_eV": -0.24, "greatest_eV": {"here": 0.58, "at_the_same_sites_in_the_perfect_film": 0.62}, "number_over_+0.8_eV": {"here": 0, "at_the_same_sites_in_the_perfect_film": 0}}, "rough_addition_to_the_shifts_beside_the_defect_if_it_were_alone,_with_no_background_or_free_carriers,_as_a_point_charge_in_the_film's_calculated_static_permittivity_eV": -0.16, "mean_seconds_for_one_hole_on_16_vCPUs,_with_the_last_two_starting_from_r²SCAN's_orbitals": {"the start in PBEsol": 316, "r²SCAN": 520, "LAK": 798, "HSE06": 3088}, "run_times": ["r²SCAN ground state, with core levels and field gradients, in VASP, 2 runs (174 to 175 atoms): 627 to 863 s each on 16 vCPUs (AMD EPYC).", "single points with a core hole in r²SCAN, then LAK, then HSE06, in VASP, 2 runs (175 atoms): 4,280 to 5,169 s each on 16 vCPUs (AMD EPYC, Intel Xeon).", "LAK ground state, with core levels and field gradients, in VASP (175 atoms): 541 s on 16 vCPUs (Intel Xeon).", "HSE06 ground state, with core levels and field gradients, in VASP (175 atoms): 3,009 s on 16 vCPUs (Intel Xeon)."]}